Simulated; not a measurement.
{"formula": "BaMnGaF7", "space_group": "C2/c", "property": "phonon spectrum", "method": {"name": "harmonic phonons by finite displacements in r²SCAN+U", "program": "The DFT code for the forces and phonopy 4.13 for the interpolation, with our own scripts for the force constants and sums", "known_error": "In our tests of r²SCAN on magnetic insulators, mostly with a U, the highest optical frequency at Γ, without any longitudinal shift, was typically 1% from the measured one and at worst 35% (17 crystals), and the entropy, which lacks the spins' part, up to 22% too low (4)."}, "notes": ["The force constants are from frozen waves at 6 distinct wavevectors, on a superlattice that is at least 10 Å across.", "The LO–TO splitting is from Born charges and ε∞ found by perturbation theory with PBEsol+U, on the crystal as relaxed in PBEsol+U, with a U of 3.9 eV on Mn, so the longitudinal modes and the highest frequency are less sure than the rest.", "The optical frequencies at Γ are without the shift of the longitudinal modes.", "The sums over the modes are given whether or not the crystal survives to each temperature, and leave out anharmonicity, thermal expansion and the spins' part.", "The forces are those of its calculated ferrimagnetic order at 0 K.", "An instability between the calculated wavevectors could be missed, as could a weak one to a uniform strain.", "The Debye temperature is that of a Debye spectrum with the same mean frequency, and can lie far from the usual one, which rests on the sound waves.", "The dispersion's lines are in the reciprocal axes of the conventional cell, and run from Γ up to the wave that doubles the primitive cell. A point with * is interpolated, which is least sure for the lowest branches, and can make a real mode imaginary. At ζ = 0 the longitudinal modes have their shift for that direction. Only the lowest and the highest modes are listed, and … stands for the rest.", "Wavevectors q are in the reciprocal axes of the conventional cell.", "The remaining notes are on the crystal's structure and ground state.", "In our tests on five chlorides and bromides, the gap in r²SCAN with a U was up to 1.5 eV too narrow. We have tested no fluoride, whose gap may be several eV too narrow.", "r²SCAN+U can choose the wrong magnetic order, or give one to a crystal that really has none."], "values": {"has_imaginary_modes": false, "highest_frequency_cm-1": 563, "optical_frequencies_at_gamma_cm-1": [34, 45, 53, 54, 60, 61, 65, 71, 73, 75, 78, 81, 83, 90, 93, 94, 97, 100, 106, 106, 107, 116, 116, 117, 123, 124, 131, 133, 135, 137, 138, 143, 149, 149, 155, 157, 161, 164, 168, 171, 171, 172, 172, 175, 178, 185, 190, 200, 207, 208, 209, 219, 219, 219, 221, 222, 225, 229, 230, 241, 242, 261, 270, 270, 270, 277, 278, 278, 280, 286, 288, 296, 298, 302, 306, 310, 311, 317, 318, 318, 321, 321, 325, 339, 339, 345, 349, 353, 356, 363, 365, 373, 379, 385, 400, 401, 407, 414, 419, 425, 427, 469, 469, 472, 472, 497, 511, 512, 512, 516, 533, 541, 543, 545, 546, 547, 549], "highest_longitudinal_frequency_at_gamma_cm-1": 563, "frequencies_at_zone_boundary_cm-1": {"q = (0, 0, 1/2)": [25, 25, 27, 27, 52, 52, 59, 59, 64, 64, 72, 72, 78, 78, 79, 79, 85, 85, 94, 94, 104, 104, 114, 114, 120, 120, 123, 123, 125, 125, 135, 135, 138, 138, 143, 143, 156, 156, 160, 160, 165, 165, 171, 171, 173, 173, 183, 183, 192, 192, 198, 198, 209, 209, 216, 216, 222, 222, 229, 229, 233, 233, 242, 242, 265, 265, 271, 271, 276, 276, 282, 282, 287, 287, 299, 299, 306, 306, 311, 311, 317, 317, 322, 322, 323, 323, 338, 338, 349, 349, 355, 355, 366, 366, 381, 381, 393, 393, 408, 408, 424, 424, 430, 430, 470, 470, 472, 472, 511, 511, 512, 512, 536, 536, 545, 545, 546, 546, 551, 551], "q = (1/2, 1/2, 1/2)": [43, 50, 59, 63, 63, 66, 67, 73, 75, 76, 81, 82, 83, 87, 88, 93, 96, 98, 102, 104, 109, 110, 113, 116, 118, 123, 124, 124, 127, 129, 138, 142, 144, 146, 149, 152, 152, 154, 158, 162, 167, 167, 172, 172, 175, 176, 181, 188, 188, 190, 194, 197, 206, 210, 213, 215, 221, 225, 226, 229, 241, 241, 246, 249, 262, 263, 266, 269, 272, 274, 283, 284, 287, 293, 298, 304, 305, 308, 310, 311, 313, 314, 328, 332, 333, 337, 340, 345, 345, 349, 355, 361, 361, 365, 380, 392, 392, 397, 400, 400, 407, 415, 426, 437, 478, 483, 487, 488, 495, 503, 504, 511, 517, 520, 526, 533, 545, 547, 550, 552], "q = (1, 0, 0)": [43, 44, 48, 51, 52, 55, 60, 60, 70, 70, 73, 76, 77, 83, 83, 86, 88, 88, 92, 103, 105, 106, 108, 109, 113, 117, 118, 120, 134, 135, 137, 139, 140, 141, 141, 148, 149, 149, 155, 161, 162, 162, 164, 169, 172, 174, 177, 179, 189, 194, 199, 209, 209, 212, 214, 215, 217, 220, 224, 224, 231, 245, 249, 255, 264, 266, 266, 270, 275, 279, 281, 284, 284, 291, 291, 293, 301, 304, 307, 313, 313, 319, 321, 323, 325, 340, 342, 349, 349, 355, 360, 364, 364, 367, 368, 381, 383, 388, 396, 399, 406, 417, 422, 437, 468, 471, 472, 476, 500, 502, 513, 525, 536, 540, 542, 544, 547, 552, 555, 557], "q = (1/2, 1/2, 0)": [45, 49, 59, 60, 63, 66, 69, 71, 73, 76, 80, 85, 86, 86, 89, 96, 96, 98, 98, 103, 105, 106, 112, 118, 121, 122, 124, 128, 130, 133, 137, 141, 141, 145, 147, 151, 155, 155, 160, 162, 167, 167, 169, 173, 174, 177, 183, 186, 189, 191, 194, 196, 204, 209, 216, 219, 219, 220, 224, 234, 237, 243, 246, 250, 260, 263, 268, 269, 274, 277, 278, 285, 287, 292, 297, 298, 304, 309, 310, 311, 314, 319, 330, 331, 335, 336, 336, 343, 345, 353, 358, 359, 360, 368, 377, 387, 395, 395, 400, 405, 406, 419, 424, 435, 478, 484, 485, 490, 495, 502, 505, 511, 518, 519, 528, 533, 545, 547, 548, 553], "q = (1, 0, 1/2)": [46, 46, 49, 49, 53, 53, 65, 65, 67, 67, 72, 72, 80, 80, 86, 86, 89, 89, 97, 97, 107, 107, 110, 110, 113, 113, 118, 118, 129, 129, 138, 138, 140, 140, 142, 142, 156, 156, 157, 157, 162, 162, 168, 168, 175, 175, 176, 176, 196, 196, 200, 200, 210, 210, 214, 214, 218, 218, 230, 230, 235, 235, 251, 251, 265, 265, 271, 271, 272, 272, 284, 284, 289, 289, 290, 290, 303, 303, 311, 311, 317, 317, 324, 324, 327, 327, 347, 347, 354, 354, 362, 362, 367, 367, 369, 369, 388, 388, 398, 398, 412, 412, 430, 430, 470, 470, 475, 475, 500, 500, 519, 519, 539, 539, 546, 546, 547, 547, 557, 557]}, "dispersion_cm-1": {"(ζ, 0, 0)": {"ζ = 0": [0, 0, 0, 35, 45, 53, 54, 60, 61, 66, 71, 73, 77, 78, 81, 83, 93, "…", 543, 545, 547, 549, 563], "ζ = 1/2*": [26, 28, 42, 48, 48, 57, 59, 60, 62, 69, 70, 73, 75, 80, 83, "…", 545, 547, 549, 553, 560], "ζ = 1": [43, 44, 48, 51, 52, 55, 60, 60, 70, 70, 73, 76, 77, 83, 83, 86, "…", 544, 547, 552, 555, 557]}, "(0, ζ, 0)": {"ζ = 0": [0, 0, 0, 34, 46, 53, 54, 60, 61, 65, 72, 73, 75, 78, 82, 83, 90, "…", 543, 545, 546, 549, 559], "ζ = 1/2*": [38, 52, 60, 62, 65, 66, 69, 69, 73, 78, 79, 83, 84, 89, 93, "…", 532, 545, 547, 548, 552], "ζ = 1": [43, 44, 48, 51, 52, 55, 60, 60, 70, 70, 73, 76, 77, 83, 83, 86, "…", 544, 547, 552, 555, 557]}, "(0, 0, ζ)": {"ζ = 0": [0, 0, 0, 44, 45, 53, 54, 60, 61, 71, 72, 73, 75, 78, 81, 83, 90, "…", 544, 545, 547, 549, 549], "ζ = 1/4*": [13, 14, 29, 37, 38, 55, 58, 60, 63, 68, 72, 73, 76, 78, 81, "…", 545, 546, 547, 550, 550], "ζ = 1/2": [25, 25, 27, 27, 52, 52, 59, 59, 64, 64, 72, 72, 78, 78, 79, 79, 85, 85, 94, 94, 104, 104, 114, 114, 120, 120, 123, 123, 125, 125, "…", 512, 512, 536, 536, 545, 545, 546, 546, 551, 551]}}, "density_of_states": {"bin_width_cm-1": 40, "percent_of_modes": [1, 9, 11, 11, 10, 9, 7, 10, 8, 6, 5, 2, 5, 6, 0]}, "mean_frequency_cm-1": 255, "mean_frequency_by_element_cm-1": {"Ba": 94, "Mn": 188, "Ga": 261, "F": 287}, "debye_temperature_of_the_mean_frequency_K": 490, "widest_gap_cm-1": 30, "branch_groups": [{"branches": 104, "range_cm-1": [0, 437], "kinetic_energy_percent": {"F": 68, "Ba": 12, "Mn": 11}}, {"branches": 16, "range_cm-1": [467, 563], "kinetic_energy_percent": {"F": 83, "Ga": 16}}], "zero_point_energy_meV_per_atom": 47.5, "vibrational_free_energy_meV_per_atom": {"50 K": 47, "100 K": 44, "200 K": 30, "298 K": 7, "600 K": -103, "1000 K": -307}, "vibrational_entropy_J_per_K_mol_atoms": {"50 K": 2.6, "100 K": 8.0, "200 K": 18.4, "298 K": 26.4, "600 K": 42.5, "1000 K": 54.9}, "isochoric_heat_capacity_J_per_K_mol_atoms": {"50 K": 5.0, "100 K": 11.2, "200 K": 18.5, "298 K": 21.5, "600 K": 24.0, "1000 K": 24.6}, "isochoric_specific_heat_at_298_K_J_per_g_K": 0.543, "mean_on_site_force_constant_N_per_m": {"Ba": 90, "Mn": 148, "Ga": 383, "F": 114}, "rms_displacement_along_one_axis_at_298_K_Å": {"Ba": 0.101, "Mn": 0.104, "Ga": 0.086, "F": 0.123}, "rms_displacement_along_one_axis_at_0_K_Å": {"Ba": 0.04, "Mn": 0.048, "Ga": 0.039, "F": 0.066}, "rms_displacement_by_axis_at_298_K_Å": {"Ba": {"a": 0.099, "b": 0.1, "c": 0.104}, "Mn": {"a": 0.123, "b": 0.096, "c": 0.091}, "Ga": {"a": 0.09, "b": 0.084, "c": 0.083}, "F": {"a": 0.128, "b": 0.12, "c": 0.122}}}, "structure": {"cell": {"a": 13.787, "b": 5.285, "c": 14.646, "beta": 91.2}, "sites": [["Ba", "8f", 0.1901, 0.4554, 0.1212], ["Mn", "4a", 0, 0, 0], ["Mn", "4e", 0, 0.9547, 0.25], ["Ga", "8f", 0.1192, 0.4955, 0.8744], ["F", "8f", 0.0059, 0.3892, 0.6586], ["F", "8f", 0.0572, 0.0847, 0.1286], ["F", "8f", 0.0815, 0.3312, 0.4807], ["F", "8f", 0.1201, 0.2209, 0.2976], ["F", "8f", 0.1291, 0.1989, 0.9527], ["F", "8f", 0.1643, 0.2855, 0.7777], ["F", "8f", 0.2483, 0.443, 0.4114]], "relaxed_in": "r²SCAN+U (U = 1.7 eV on Mn)", "starting_structure": "a measured one from the Crystallography Open Database"}, "ground_state": {"method": "r²SCAN+U", "program": "dft", "energy_above_hull_meV_per_atom": 0, "magnetic_order": "ferrimagnetic"}, "notes_on_the_results": {"notes": ["The zone's boundary is listed only where a wave doubles the cell. The softest mode there has 35% of its kinetic energy on F, 32% on Ba, 18% on Ga and 15% on Mn.", "The remaining notes are on the crystal's structure and ground state.", "Its opposed Mn moments are equal, as in an antiferromagnet, and it counts as ferrimagnetic only because no symmetry relates their sites."]}, "run_times": {"this_property": ["r²SCAN+U single point, 280 runs (spin-polarised): from 38 s (40 atoms, 40 k-points) to 2.1 min (80 atoms, 20 k-points) on 16 vCPUs, summing to 6.6 h.", "PBEsol+U single point, 2 runs (40 atoms, spin-polarised): 18 s (24 k-points) and 32 s (80 k-points) on 16 vCPUs (AMD EPYC).", "PBEsol+U relaxation (40 atoms, 24 k-points, spin-polarised, 5 steps): 15 s on 16 vCPUs (AMD EPYC).", "PBEsol+U single point with band energies, 2 runs (40 atoms, 80 k-points, spin-polarised): 53 s (bands at 27 k-points) and 60 s (bands at 54 k-points) on 16 vCPUs (AMD EPYC).", "PBEsol+U DFPT permittivity and Born charges with their ground state (40 atoms, 24 k-points, further k-points of its own for the field's response, spin-polarised): 2.1 min on 16 vCPUs (AMD EPYC).", "phonopy, phonon spectrum and thermal properties from given force constants (40 atoms): 61 s on 4 vCPUs (Intel Xeon).", "phonopy, phonon density of states from given force constants (40 atoms): 20 s on 4 vCPUs (Intel Xeon).", "phonopy, phonon dispersion from given force constants (40 atoms): 2 s on 4 vCPUs (Intel Xeon).", "Together these used 106 vCPU-hours."]}}